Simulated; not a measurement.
{"formula": "MgIn2S4", "space_group": "P4_122", "property": "Bader charges", "method": {"name": "r²SCAN, with Bader's analysis of the density", "program": "our DFT code", "known_error": "In our tests on over 100 crystals, our DFT code's and VASP's mean charges of an element differed by 0.01 e in the median, and by about 0.3 e at most, in perchlorates, where our DFT code's match a calculation with all the electrons."}, "notes": ["Sites are numbered by element in the order of the structure's list, and are given only where an element's atoms differ by 0.05 e or more.", "A Bader charge is not an oxidation state: in a salt it's usually smaller, and in an alloy it also counts how the atoms share the space.", "Our own script averages the atoms' charges, and gives any maximum of the density on a bond between two like atoms of a non-metal or metalloid to those atoms.", "The remaining notes are on the crystal's structure and ground state.", "The gap in r²SCAN is typically 20 to 30% too narrow, by our tests."], "structure": {"cell": {"a": 7.611, "c": 10.76}, "sites": [["Mg", "4a", 0, 0.2419, 0], ["In", "4b", 0.5, 0.2398, 0], ["In", "4c", 0.2512, 0.2512, 0.375], ["S", "8d", 0.0125, 0.2469, 0.76], ["S", "8d", 0.2476, 0.4785, 0.9932]], "relaxed_in": "r²SCAN", "starting_structure": "a calculated one from the Open Quantum Materials Database"}, "values": {"mean_charges_e": {"Mg": 1.7, "In": 1.43, "S": -1.14}, "charges_of_unlike_sites_e": {"In1": 1.48, "In2": 1.39, "S1": -1.2, "S2": -1.09}, "mean_basin_volumes_Å3": {"Mg": 5.7, "In": 17.2, "S": 29.0}}, "ground_state": {"method": "r²SCAN", "program": "our DFT code", "energy_above_hull_meV_per_atom": 0, "magnetic_order": "none"}, "run_times": {"this_property": ["Our DFT code, r²SCAN single point with Bader charges (28 atoms, 64 k-points): 58 s on 4 vCPUs (AMD EPYC)."]}}